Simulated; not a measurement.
{"formula": "Ag", "space_group": "Fm-3m", "property": "relaxed structure and ground state", "method": {"name": "SCAN", "program": "VASP 6.6.1", "in_general": "The crystal is relaxed with density functional theory in VASP, a plane-wave PAW code, using SCAN, a meta-GGA functional, with spin. DFT starts from a learned potential's guess (PET-MAD or PET-OMat) where that lies near the starting structure, and from the starting structure too where the guess goes far. A few collinear magnetic orders are tried wherever a moment survives, and the relaxation keeps the starting symmetry unless such an order lowers it. All this is at 0 K, for perfectly ordered crystals, without zero-point energy, spin–orbit coupling, a Hubbard U or long-range dispersion forces. VASP gives the energies, forces and stresses, and our own optimiser moves the atoms and the cell, with the stress corrected for the finite cutoff."}, "structure": {"cell": {"a": 4.085}, "sites": [["Ag", "4a", 0, 0, 0]], "relaxed_in": "SCAN", "starting_structure": "a measured one from the Crystallography Open Database", "before_relaxation": {"space_group": "Fm-3m", "cell": {"a": 4.086}, "sites": [["Ag", "4a", 0, 0, 0]]}}, "values": {"volume_Å3_per_atom": 17.04, "density_g_per_cm3": 10.51, "formation_energy_eV_per_atom": 0.0, "band_gap_eV": 0.0, "magnetic_order": "none"}, "measured": ["Measured at 293 K: a = 4.086 Å (Suh et al., Journal of Materials Science, 1988; COD 9013045). The relaxed volume is 0.1% smaller."], "notes_on_the_results": {"notes": ["Relaxed Ag: space group Fm-3m, 1 atom in the primitive cell, 17.04 Å³ per atom, 10.51 g/cm³", "Neighbours: Ag has 12 Ag at 2.89 Å [cuboctahedron].", "Formation energy: 0.000 eV per atom, from fcc Ag (space group Fm-3m).", "Magnetism: no moments. No lower state came from starting with parallel spins.", "Band gap (SCAN): none, so it is a metal. The density of states at the Fermi level, averaged over about 0.1 eV, is 0.25 per eV per atom."]}, "run_times": {"this_calculation": ["VASP, SCAN single point, 3 runs (1 atom, light settings): from 23 s (13×13×13 k-mesh) to 47 s (13×13×13 k-mesh, spin-polarised) on 4 vCPUs (Intel Xeon), summing to 1.9 min.", "The learned potential PET-OMat, finite-difference Hessian to precondition DFT's relaxation, 2 runs (1 atom): 8 to 9 s each on 4 vCPUs (AMD EPYC).", "VASP, SCAN relaxation, 2 runs (1 atom, 3 steps): 88 s (14×14×14 k-mesh) and 2.3 min (18×18×18 k-mesh) on 4 vCPUs (Intel Xeon).", "VASP, SCAN single point with band energies (1 atom, 14×14×14 k-mesh, bands at 199 k-points): 65 s on 4 vCPUs (AMD EPYC).", "Together these used 28 vCPU-minutes."]}}